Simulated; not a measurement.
{"formula": "CeThO4", "space_group": "P4/mmm", "property": "effective masses", "method": {"name": "r²SCAN without spin–orbit coupling or phonons, as the bare bands' conductivity masses, averaged over each edge's carriers at 300 K", "program": "The DFT code and BoltzTraP2 26.3.1"}, "notes": ["A carrier's mass is the harmonic mean over directions.", "The distance to the next band is the least at one k-point, among the states within 0.1 eV of the edge.", "In reality an actinide's 5f bands are much changed by spin–orbit coupling and by correlation, which are left out, so the figures for any edge that is made of them are only a rough guide.", "The remaining notes are on the crystal's structure and ground state.", "The gap in r²SCAN is typically 20 to 30% too narrow, by our tests.", "With spin–orbit coupling a gap in r²SCAN is usually too narrow, so it needn't be nearer the real one than the gap without."], "caution": "Some of these results are doubtful; see the notes after them.", "values": {"electron_mass_mₑ": 6.2, "electron_masses_by_direction_mₑ": {"in the ab plane": 5.9, "along c": 6.8}, "electron_density_of_states_mass_mₑ": 6.0, "effective_density_of_conduction_states_at_300_K_per_cm3": 3.6e+20, "conduction_bottom_at": "A", "distance_to_the_next_conduction_band_eV": 0.03, "hole_mass_mₑ": 1.2, "hole_masses_by_direction_mₑ": {"in the ab plane": 1.3, "along c": 1.1}, "hole_density_of_states_mass_mₑ": 3.2, "effective_density_of_valence_states_at_300_K_per_cm3": 1.4e+20, "valence_top_at": "X", "distance_to_the_next_valence_band_eV": 0.22}, "structure": {"cell": {"a": 3.906, "c": 5.522}, "sites": [["Ce", "1a", 0, 0, 0], ["Th", "1d", 0.5, 0.5, 0.5], ["O", "4i", 0, 0.5, 0.2456]], "relaxed_in": "r²SCAN", "starting_structure": "a calculated one from the Materials Project"}, "ground_state": {"method": "r²SCAN", "program": "dft", "energy_above_hull_meV_per_atom": 9, "magnetic_order": "none"}, "notes_on_the_results": {"notes": ["The conduction band may be cerium's 4f, which r²SCAN misplaces."], "on_the_method": {"known_error": "We have no test on bands as narrow as its electrons', whose masses depend strongly on the functional, and whose real carriers often hop as small polarons."}}, "run_times": {"this_property": ["r²SCAN single point with band energies, 5 runs (6 atoms, 96 k-points): from 6 s (bands at 293 k-points) to 13 s (bands at 320 k-points) on 4 vCPUs, summing to 40 s.", "BoltzTraP2, band interpolation and Boltzmann transport (6 atoms, 9 bands, 579 irreducible k-points): 12 s on 4 vCPUs (AMD EPYC).", "Together these used 3.5 vCPU-minutes."]}}